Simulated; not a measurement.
{"formula": "Li3Fe3O8", "space_group": "C2/m", "property": "relaxed structure and formation energy", "method": {"name": "r²SCAN+U (U = 2.5 eV on Fe)", "program": "dft", "known_error": "On oxides and halides with a U in our tests, it missed measured formation enthalpies by 0.03 eV per atom and volumes by 1% on average. Its competing phases and elements may have used any of our builds. Put on one zero, their energies agreed within 0.13 meV per atom in nine of ten, but about one magnetic run in fifty ended in another state."}, "notes": ["A learned potential took the relaxation's first steps, and DFT finished it. No distortion of lower symmetry was looked for, except any that an order of spins or orbitals brings, so the crystal may be unstable against one.", "The hull is built from a list of measured and predicted phases of these elements, in the same method. Most of those were relaxed by a learned potential and then loosely by DFT, which in a few left the potential's cell as it was.", "The energies of the metals with a U, and of O₂, F₂ and Cl₂, each have a shift that is fitted to measured formation enthalpies.", "A label such as Li1 counts that element's sites, in the structure's order.", "The formation energy is relative to bcc Li, Fe's fitted energy and O₂'s fitted energy.", "The relaxed crystal is itself among the listed phases, one from the Materials Project.", "In our tests on oxides, the gap in r²SCAN with a U missed measured ones by 0.5 eV on average, and was about as often too wide as too narrow.", "r²SCAN+U can choose the wrong magnetic order, or give one to a crystal that really has none."], "caution": "Some of these results are doubtful; see the notes after them.", "structure": {"cell": {"a": 9.898, "b": 5.849, "c": 5.854, "beta": 126.13}, "sites": [["Li", "2a", 0, 0, 0], ["Li", "4i", 0.3776, 0, 0.1548], ["Fe", "2c", 0, 0, 0.5], ["Fe", "4f", 0.25, 0.25, 0.5], ["O", "4i", 0.2324, 0, 0.7386], ["O", "4i", 0.25, 0, 0.3039], ["O", "8j", 0.017, 0.2225, 0.2895]], "relaxed_in": "r²SCAN+U (U = 2.5 eV on Fe)", "before_relaxation": {"source": "a calculated one from the Materials Project", "space_group": "C2/m", "cell": {"a": 10.08, "b": 5.935, "c": 5.944, "beta": 126.07}, "sites": [["Li", "2a", 0, 0, 0], ["Li", "4i", 0.3781, 0, 0.1562], ["Fe", "2c", 0, 0, 0.5], ["Fe", "4f", 0.25, 0.25, 0.5], ["O", "4i", 0.2337, 0, 0.7358], ["O", "4i", 0.25, 0, 0.3023], ["O", "8j", 0.0168, 0.2231, 0.288]]}}, "values": {"formation_energy_eV_per_atom": -1.569, "energy_above_hull_meV_per_atom": 101, "band_gap_eV": 0.38, "gap_is_direct": false, "least_direct_gap_eV": 0.88, "density_g_per_cm3": 3.84, "volume_Å3_per_atom": 9.78, "magnetic_order": "ferromagnetic", "kind_of_order_is_decided_in_this_method": false, "net_moment_μB_per_formula_unit": 11.0, "dimensions_of_bonding": 3, "is_polar": false, "nearest_neighbours_Å": {"Fe–O": 1.86, "Li–O": 1.91}, "neighbours": {"Li1": "6 O (2 at 2.02 and 4 at 2.06 Å) [LiO₆ octahedron, angles 78 to 102°]", "Li2": "4 O (1 at 1.91 and 3 at 1.97 Å) [LiO₄ tetrahedron]", "Fe1": "6 O (2 at 1.86 and 4 at 1.87 Å) [FeO₆ octahedron, angles 87 to 93°]", "Fe2": "6 O (2 at 1.86, 2 at 1.87 and 2 at 2.10 Å) [FeO₆ octahedron, uneven bonds, angles 80 to 100°]", "O1": "3 Fe (1 at 1.86 and 2 at 2.10 Å) and 1 Li at 1.97 Å", "O2 and O3": "2 Fe at 1.86 to 1.87 Å and 2 Li at 1.91 to 2.06 Å"}, "shortest_distances_of_other_pairs_Å": {"Fe–Fe": 2.87, "Li–Fe": 2.88, "Li–Li": 3.26}, "lowest_mixture_of_other_formulas": [{"formula": "LiFeO2", "space_group": "I4_1/amd", "share_of_atoms": 0.857, "formation_energy_eV_per_atom": -1.949, "structure_is_from": "the Materials Project"}, {"formula": "O2", "share_of_atoms": 0.143}], "energy_above_that_mixture_meV_per_atom": 101}, "notes_on_the_results": {"notes": ["Through its 6 O, Li1 shares edges with 6 Fe, and corners with 6 Li (Li–O–Li 113 to 120°). Through its 4 O, Li2 shares corners with 3 Li (Li–O–Li 113 to 120°) and 9 Fe. Through its 6 O, each Fe shares edges with 2 Li and 4 Fe, and corners with 6 Li.", "Another structure of this formula, one from the Materials Project in space group R-3m, lies 14 meV per atom above the crystal.", "The magnetic order is undecided, since the lowest states are too close to rank with confidence.", "The gap depends on the order: in r²SCAN+U and on the same k-points, another state, with opposed spins and no net moment, has a gap that is 0.35 eV wider.", "Occupations of the d shells' natural orbitals, out of 1 for each spin, with U = 2.5 eV on Fe: Fe1, majority 1.00, 0.99 × 2, 0.69, 0.68 and minority 0.46, 0.42, 0.26, 0.17 × 2; Fe2, majority 1.00, 0.99 × 3, 0.71 and minority 0.38, 0.33, 0.20, 0.11, 0.10.", "The electrons with a U may settle in several states, and this is the lowest that a search found in this cell.", "The band gap is indirect, from Γ to the zone-boundary point k = (1, 0, 0). Both edges of the gap belong to the majority spin. The least direct gap within one spin lies at the zone-boundary point k = (0, 0, 0.5). Here k is in the reciprocal axes of the conventional cell."]}, "run_times": {"relaxation_and_ground_state": ["The learned potential PET-OMat, first guess at the structure, which DFT may not use (14 atoms): 9 s on 4 vCPUs (AMD EPYC).", "r²SCAN+U single point, 22 runs (14 atoms): from 5 s (105 k-points, light settings) to 10 s (128 k-points, spin-polarised, light settings) on 4 vCPUs (AMD EPYC), summing to 2.8 min.", "r²SCAN+U single point, 16 runs (spin-polarised): from 4 s (14 atoms, 105 k-points, light settings) to 16 s (28 atoms, 192 k-points) on 16 vCPUs (AMD EPYC), summing to 2.2 min.", "r²SCAN+U search for the lowest filling of the orbitals, 2 runs (14 atoms, 16 k-points, spin-polarised, light settings): 5 to 7 s each on 4 vCPUs (AMD EPYC).", "r²SCAN+U relaxation, 3 runs (spin-polarised): from 8 s (14 atoms, 5×5×5 k-mesh, 7 steps) to 21 s (28 atoms, 64 k-points, 9 steps) on 16 vCPUs (AMD EPYC), summing to 39 s.", "r²SCAN+U single point with band energies, 2 runs (14 atoms, 384 k-points, spin-polarised): 9 s (bands at 26 k-points) and 22 s (bands at 271 k-points) on 16 vCPUs (AMD EPYC).", "Together these used 66 vCPU-minutes."]}}